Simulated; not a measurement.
{"formula": "PbTiSiO5", "space_group": "C2/c", "property": "electric field gradients and quadrupole couplings", "method": {"name": "r²SCAN", "program": "dft", "known_error": "In our tests on 74 crystals, 83 quadrupole couplings of various elements lay typically 10% from the measured ones, and within 25% four times in five, though small ones can be far off."}, "notes": ["The gradients are for atoms at rest. Vzz is the tensor's principal value of largest size. A coupling is the size of eQVzz/h, for the isotope's tabulated quadrupole moment Q (Stone, IAEA, INDC(NDS)-0833, 2021). A site's number counts its element's sites in the structure's order.", "Spin–orbit coupling is left out, which can move the gradients at and beside Pb. In our tests it moved some heavy elements' by next to nothing, and Bi's in Bi₂Se₃ by over half.", "We haven't compared a gradient at Pb with measurement, so the known error doesn't cover it.", "The remaining notes are on the crystal's structure and ground state.", "The gap in r²SCAN is typically 20 to 30% too narrow, by our tests."], "caution": "Some of these results are doubtful; see the notes after them.", "values": {"sites": {"Pb": {"Vzz_1e21_V_per_m2": 22.1, "asymmetry": 0.88}, "Ti": {"Vzz_1e21_V_per_m2": -9.06, "asymmetry": 0.41, "Vzz_axis": "towards a neighbouring O", "isotope": "49Ti", "quadrupole_coupling_size_MHz": 54.1, "highest_NQR_line_MHz": 11.4}, "Si": {"Vzz_1e21_V_per_m2": 0.62, "asymmetry": 0.73}, "O1": {"Vzz_1e21_V_per_m2": 1.82, "asymmetry": 0.81, "isotope": "17O", "quadrupole_coupling_size_MHz": 1.13, "highest_NQR_line_MHz": 0.308}, "O2": {"Vzz_1e21_V_per_m2": 5.08, "asymmetry": 0.04, "isotope": "17O", "quadrupole_coupling_size_MHz": 3.14, "highest_NQR_line_MHz": 0.943}, "O3": {"Vzz_1e21_V_per_m2": 5.91, "asymmetry": 0.31, "isotope": "17O", "quadrupole_coupling_size_MHz": 3.66, "highest_NQR_line_MHz": 1.08}}}, "structure": {"cell": {"a": 6.776, "b": 8.976, "c": 7.178, "beta": 114.37}, "sites": [["Pb", "4e", 0, 0.326, 0.25], ["Ti", "4a", 0, 0, 0], ["Si", "4e", 0, 0.685, 0.25], ["O", "4e", 0, 0.0608, 0.25], ["O", "8f", 0.0889, 0.2082, 0.6137], ["O", "8f", 0.194, 0.4237, 0.9019]], "relaxed_in": "r²SCAN", "starting_structure": "a calculated one from the Alexandria database"}, "ground_state": {"method": "r²SCAN", "program": "dft", "energy_above_hull_meV_per_atom": 20, "magnetic_order": "none"}, "notes_on_the_results": {"notes": ["Where the asymmetry is near 1, Vzz's sign and axis say little."]}, "run_times": {"this_property": ["r²SCAN single point with electric field gradients (16 atoms, 245 k-points): 10 s on 16 vCPUs (Intel Xeon)."]}}